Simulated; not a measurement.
{"formula": "ScHf5Zr3", "space_group": "P6_3/mcm", "property": "plasma frequency and Fermi velocity", "method": {"name": "r²SCAN", "program": "The DFT code and BoltzTraP2 26.3.1", "known_error": "In our tests on 28 metals, its plasma frequencies missed the measured ones by 13% in the median and were mostly too high, most of all in the magnets Fe and FeSn, at 1.7 and 2.6 times the measured."}, "notes": ["BoltzTraP2 interpolated the bands from 128 irreducible k-points. The sums over the Fermi surface are at 300 K, without spin–orbit coupling. The plasma frequency is Drude's, unscreened. All electrons are taken to have one mean free path λ, which isn't calculated. Correlations that make electrons heavier are left out."], "structure": {"cell": {"a": 8.641, "c": 6.239}, "sites": [["Sc", "2b", 0, 0, 0], ["Hf", "4d", "1/3", "2/3", 0], ["Hf", "6g", 0.3373, 0, 0.25], ["Zr", "6g", 0.664, 0, 0.25]], "relaxed_in": "r²SCAN", "starting_structure": "a calculated one from the Alexandria database"}, "values": {"plasma_frequency_eV": 3.07, "rms_fermi_velocity_1e5_m_per_s": 3.86, "resistivity_times_mean_free_path_1e-16_ohm_m2": 22.5, "lowest_plasma_frequency_eV": 2.63, "highest_plasma_frequency_eV": 3.8, "resistivity_times_mean_free_path_along_best_axis_1e-16_ohm_m2": 17.4, "resistivity_times_mean_free_path_along_worst_axis_1e-16_ohm_m2": 26.4}, "ground_state": {"method": "r²SCAN", "program": "dft", "energy_above_hull_meV_per_atom": 17, "magnetic_order": "none"}, "notes_on_the_results": {"notes": ["The plasma frequency is 2.63 eV in the ab plane and 3.80 along c, with a root mean square of 3.07. On their own k-mesh, these sums have 0.54 states per eV and atom at the Fermi level.", "The resistivity times λ is 26.4 × 10⁻¹⁶ Ω m² in the ab plane and 17.4 along c, with a harmonic mean of 22.5."]}, "run_times": {"this_property": ["r²SCAN single point with band energies, 5 runs (18 atoms, 175 k-points): from 23 s (bands at 35 k-points) to 4.0 min (bands at 320 k-points) on 16 vCPUs (Intel Xeon), summing to 7.0 min.", "BoltzTraP2, band interpolation and Boltzmann transport, 3 runs (18 atoms, 16 bands): from 3 s (35 irreducible k-points) to 4 s (128 irreducible k-points) on 4 vCPUs (AMD EPYC), summing to 11 s.", "Together these used 1.9 vCPU-hours."]}}